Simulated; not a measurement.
{"formula": "C2H4LiO5P", "space_group": "P2_1/c", "property": "orbital make-up of the electronic states", "method": {"name": "r²SCAN+rVV10, with Löwdin's projections of the states", "program": "our DFT code", "known_error": "In our tests on 61 crystals, our DFT code and VASP agreed within 0.05 eV on a centre and 1 point on a share nine times in ten, but another choice of orbitals often changes a share by 10 to 60% of itself, and typically moves a centre by 0.1 eV, or by 0.3 for an early metal's d and 0.7 for a metal's p."}, "notes": ["Our DFT code projects the states on free atoms' orbitals, made orthogonal by Löwdin's method, and our own script averages over energy, so counts and shares are approximate.", "A shell's centre is the mean energy of the middle 80% of its filled states, over all its element's atoms, and its marks are the means around their 10% and 90% points. Its count includes its share of the bonds, so a formally empty shell has one too.", "What a shell has below the lowest energy that is counted, as in the 2s bands of N, O and F, is left out, so its count can be short.", "Energies are from the valence-band top, and states are counted down to −12 eV. A shell may have gaps between its marks, so its centre is a mean and needn't be a level. Weight in a distant band can pull a mark far out, and the centre too.", "The shares of the highest filled and the lowest empty state are means over any states that are degenerate with them. Those within 0.3 eV can differ, since a flatter band nearby can outweigh that state.", "The rest of the states lies in shells that aren't named, such as most elements' outer s, or in no orbital, as between the atoms. Most metals' empty p shells aren't projected on, so their neighbours' counts and shares take in part of that weight.", "The remaining notes are on the crystal's structure and ground state.", "The gap in r²SCAN+rVV10 is typically 20 to 30% too narrow, by our tests."], "structure": {"cell": {"a": 6.393, "b": 10.513, "c": 7.283, "beta": 94.64}, "sites": [["Li", "4e", 0.0995, 0.1774, 0.4302], ["H", "4e", 0.0904, 0.0968, 0.0838], ["H", "4e", 0.2788, 0.5516, 0.1042], ["H", "4e", 0.3887, 0.7362, 0.6534], ["H", "4e", 0.4063, 0.5925, 0.5286], ["C", "4e", 0.3898, 0.633, 0.6649], ["C", "4e", 0.4347, 0.094, 0.699], ["P", "4e", 0.1369, 0.5848, 0.7383], ["O", "4e", 0.0318, 0.1473, 0.8883], ["O", "4e", 0.1229, 0.0654, 0.2152], ["O", "4e", 0.1305, 0.6124, 0.9406], ["O", "4e", 0.3538, 0.167, 0.5834], ["O", "4e", 0.3822, 0.5269, 0.2106]], "relaxed_in": "r²SCAN+rVV10", "starting_structure": "a measured one from the Crystallography Open Database"}, "values": {"filled_shells": {"H 1s": {"electrons_per_atom": 0.5, "centre_eV": -5.47, "lower_mark_eV": -9.1, "upper_mark_eV": -2.4}, "C 2p": {"electrons_per_atom": 2.5, "centre_eV": -4.39, "lower_mark_eV": -7.2, "upper_mark_eV": -1.1}, "P 3p": {"electrons_per_atom": 1.3, "centre_eV": -4.92, "lower_mark_eV": -7.9, "upper_mark_eV": -2.5}, "O 2p": {"electrons_per_atom": 4.9, "centre_eV": -2.82, "lower_mark_eV": -7.1, "upper_mark_eV": -0.5}}, "shares_within_0.3_eV_of_the_valence_band_top_percent": {"O 2p": 86, "C 2p": 11, "H 1s": 1, "the rest": 3}, "shares_within_0.3_eV_of_the_conduction_band_bottom_percent": {"C 2p": 49, "O 2p": 34, "H 1s": 4, "P 3p": 3, "the rest": 10}, "shares_of_the_highest_filled_state_percent": {"O 2p": 85, "C 2p": 12, "H 1s": 1, "the rest": 3}, "shares_of_the_lowest_empty_state_percent": {"C 2p": 49, "O 2p": 34, "H 1s": 5, "P 3p": 3, "the rest": 10}}, "ground_state": {"method": "r²SCAN+rVV10", "program": "our DFT code", "energy_above_hull_meV_per_atom": 110, "magnetic_order": "none"}, "run_times": {"this_property": ["Our DFT code, r²SCAN+rVV10 single point with density of states (52 atoms, 48 k-points, 432-point k-mesh for the density of states): 97 s on 16 vCPUs (AMD EPYC)."]}}